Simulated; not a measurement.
{"formula": "Sr2FeSnO6", "space_group": "Fm-3m", "property": "optical response and colour of a metal", "method": {"name": "r²SCAN+U (U = 2.5 eV on Fe)", "program": "dft", "known_error": "In our tests on 21 metals, its reflectance near 633 nm missed the measured one by 4 percentage points in the median, but by 19 to 28 in copper, TiN and AuAl₂, and in an earlier test by 38 in VN."}, "notes": ["The spectrum is that of independent particles, without local fields or spin–orbit coupling. The free electrons' damping isn't calculated, but taken as 0.1 eV. The transitions between bands are smeared by 0.1 eV, and their lifetimes, which would smooth peaks and dips, are left out.", "A reflectance is a flat surface's at normal incidence, and the colour is that of its mirror reflection in daylight. They and ε are means over polarisations. The film is free-standing and has that mean ε, and the sunlight is AM1.5G. The sphere is far smaller than the wavelength, and a value for a range is a mean over photon energy. The dip is the lowest clear local minimum from 390 to 750 nm, and its place is only rough.", "These are the figures of the magnetic order that is given, and can change much with that order. The plasma energy and colour can be far off if the moments are false.", "The lowest plasmon is taken as the first energy at which ε₁ rises through zero with an ε₂ under 2, or under 5 if that zero is sharp.", "The remaining notes are on the crystal's structure and ground state.", "r²SCAN+U can choose the wrong magnetic order, or give one to a crystal that really has none."], "caution": "The crystal's structure or ground state is in some doubt; see the notes after the results.", "structure": {"cell": {"a": 7.924}, "sites": [["Sr", "8c", 0.25, 0.25, 0.25], ["Fe", "4a", 0, 0, 0], ["Sn", "4b", 0.5, 0.5, 0.5], ["O", "24e", 0.2439, 0, 0]], "relaxed_in": "r²SCAN+U (U = 2.5 eV on Fe)", "starting_structure": "a calculated one from the Alexandria database"}, "values": {"unscreened_plasma_energy_of_free_electrons_eV": 1.97, "lowest_plasmon_eV": null, "interband_onset_eV": null, "reflectance_percent": {"450 nm": 12, "550 nm": 9, "633 nm": 6, "650 nm": 8}, "permittivity_at_633_nm": {"ε1": 1.3, "ε2": 1.3}, "dip_in_reflectance": {"wavelength_nm": 610, "reflectance_percent": 5}, "interband_ε2": {"0.5 eV": 26, "0.75 eV": 6.5, "1 eV": 6.4, "1.25 eV": 5.2, "1.5 eV": 3.1, "2 eV": 1.1, "3 eV": 2.2, "5 eV": 0.91}, "colour_CIELAB": {"L*": 34, "a*": -3, "b*": -13, "C*": 14}, "sunlight_absorbed_by_an_opaque_piece_percent": 74, "daylight_through_a_10_nm_film_percent": 87, "absorption_of_a_small_sphere_in_water_um2_per_um3": {"400 to 700 nm": 8.3, "700 to 1350 nm": 21}, "mean_interband_ε2_from_800_to_2500_nm": 7.9}, "ground_state": {"method": "r²SCAN+U", "program": "dft", "energy_above_hull_meV_per_atom": 61, "magnetic_order": "ferromagnetic"}, "notes_on_the_results": {"notes": ["The mean ε₁ first rises through zero at 1.58 eV, but with an ε₂ of 2.8 that is too damped to count as a plasmon. With such a loss a zero counts only if its width is under a fifth of its energy, and this one's width is 1.22 eV. The mean ε has no plasmon up to 24 eV.", "Up to 8 eV, the mean ε₂ of the transitions between bands has local peaks of 3.6 at 3.5 eV and 2.7 at 6.3 eV. It is already over 1 at 0.3 eV, the lowest energy that is looked at, so no onset is given.", "Between 0.5 and 5 eV, a small sphere of it in water absorbs with its most prominent peak at 4.24 eV, where its cross-section for each volume is 31 μm² per μm³ and ε is 2.0 + 2.5i. The sphere's plasmon needs ε₁ near −3.5 and a small ε₂.", "The remaining notes are on the crystal's structure and ground state.", "Another structure of this formula, one from the Materials Project in space group Cmmm, lies 20 meV per atom below the crystal.", "The Fe ions lie on a symmetry axis and, by a rough count from the net moment, may have their d level partly filled, and no run started from a Jahn–Teller distortion that alternates from ion to ion. So r²SCAN+U could have missed a gap that needs such a distortion, or an order of the orbitals or charges.", "The crystal comes out as a metal with its U, which suits insulators: a U favours moments, and an order of charges or orbitals that would open a gap can be missed."]}, "run_times": {"this_property": ["r²SCAN+U single point with independent-particle optics (10 atoms, 9×9×9 k-mesh, 102 bands, k·p interpolation between the k-points, spin-polarised): 68 s on 4 vCPUs (AMD EPYC)."]}}